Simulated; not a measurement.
{"material": "an amorphous solid of 25.0% Ge, 25.0% Sb, 50.0% Te by atoms", "nominal_atomic_percent": {"Ge": 25.0, "Sb": 25.0, "Te": 50.0}, "how_its_cells_were_made": "A learned potential (a NEP) cooled 6 melts of about 96 atoms (starting temperature 1200 K) at 0.7 to 6.3 K/ps, under 0.3 GPa, and another, PET-MAD, annealed them. VASP, in r²SCAN+rVV10 without spin, then relaxed each glass's atoms and volume at 0 K. The melts were cooled under a load, which was chosen to bring six trial glasses near their measured densities. So fast a quench leaves more disorder than a real glass has, and the composition may really crystallise or unmix.", "cell": "Number 4 of 6. One cell's values scatter about the glass's.", "atoms_in_the_cell": {"Ge": 24, "Sb": 24, "Te": 48}, "structure": {"method": "A learned potential's quench, last relaxed in r²SCAN+rVV10 by our DFT code.", "cubic_cell_side_angstrom": 14.561, "positions_angstrom": {"Ge": [[1.28, 8.45, 2.69], [5.44, 1.76, 5.35], [5.98, 5.85, 4.08], [13.67, 14.39, 1.12], [2.34, 4.83, 5.2], [7.71, 9.12, 9.31], [2.7, 0.78, 2.12], [4.6, 1.39, 10.67], [2.2, 3.95, 12.9], [1.26, 12.14, 3.61], [10.24, 14.2, 13.71], [12.42, 10.47, 2.12], [6.68, 13.8, 12.53], [10.1, 7.73, 3.28], [5.58, 2.17, 14.52], [11.95, 9.64, 12.58], [13.8, 1.49, 13.28], [7.15, 12.64, 4.92], [0.57, 2.56, 11.4], [5.31, 4.71, 7.63], [9.09, 0.14, 1.49], [4.87, 7.77, 11.82], [11.31, 3.38, 0.25], [10.72, 11.59, 8.95]], "Sb": [[7.68, 7.26, 0.16], [10.61, 14.04, 5.65], [6.04, 9.69, 1.99], [4.57, 13.66, 8.04], [0.94, 13.42, 12.03], [11.59, 7.29, 9.08], [0.35, 6.83, 11.75], [4.91, 11.55, 3.88], [2.31, 4.69, 2.48], [9.83, 8.27, 11.12], [1.85, 6.29, 9.14], [0.14, 9.75, 0.59], [8.29, 11.48, 1.38], [11.61, 1.7, 8.85], [8.02, 5.02, 2.12], [12.49, 5.36, 11.05], [6.13, 5.31, 11.78], [9.81, 5.56, 7.54], [14.34, 5.43, 5.71], [14.29, 13.42, 8.12], [0.71, 1.27, 5.68], [4.55, 10.77, 14.28], [6.87, 11.93, 7.5], [2.07, 10.86, 11.0]], "Te": [[12.79, 7.56, 14.09], [8.3, 2.65, 0.6], [14.07, 9.36, 10.7], [4.03, 6.6, 6.07], [2.74, 13.88, 4.99], [12.39, 11.73, 6.83], [6.16, 1.39, 8.43], [0.12, 7.7, 7.29], [2.84, 1.42, 13.83], [4.62, 2.63, 2.78], [3.79, 4.08, 10.66], [12.29, 12.59, 14.15], [1.77, 0.63, 9.95], [1.34, 9.88, 4.9], [13.07, 12.93, 10.62], [7.9, 0.54, 4.41], [2.94, 8.35, 13.46], [5.17, 10.01, 6.24], [6.64, 9.64, 12.49], [11.26, 1.79, 12.41], [13.93, 3.71, 9.23], [1.83, 11.49, 8.25], [9.24, 11.32, 4.08], [13.95, 3.92, 14.49], [9.24, 5.98, 12.7], [5.22, 4.92, 14.43], [5.9, 13.58, 0.49], [11.75, 2.13, 6.06], [0.45, 2.26, 3.03], [2.93, 2.83, 6.78], [11.52, 1.3, 2.08], [7.0, 1.82, 12.06], [10.7, 5.21, 2.89], [12.15, 8.88, 4.36], [9.52, 9.64, 7.44], [7.32, 6.47, 8.65], [7.77, 7.92, 4.58], [3.99, 8.2, 9.37], [3.61, 7.32, 2.37], [4.86, 12.75, 10.83], [14.3, 6.29, 2.95], [9.41, 13.93, 8.23], [9.63, 3.58, 9.53], [9.95, 9.03, 0.86], [8.96, 12.62, 12.02], [1.98, 12.12, 1.11], [7.07, 3.91, 5.71], [13.26, 12.76, 3.45]]}}, "density": {"method": "The volume that VASP's r²SCAN+rVV10 gave after the learned potential's quench.", "known_error": "It was about 4% under the measured density in 32 chalcogenide glasses and films.", "g_per_cm3": 5.8}, "thermal_conductivity": {"method": "Calculated by the harmonic theory of Allen and Feldman, in r²SCAN+rVV10 without spin, by our plane-wave PAW DFT code. That relaxed the cell's atoms again at its volume, to 0.003 eV/Å, and found its force constants by perturbation theory, at 300 eV and Γ. They were interpolated to 4×4×4 wavevectors. The long-ranged forces of the Born charges are left out in this cell, where the filled and empty levels at that k-point, which may be a defect's, lie within 0.5 eV, and the levels there are smeared by 0.05 eV. A mode's diffusivity sums its couplings to the others by the heat flux, and we gave that sum's delta function a Gaussian's standard deviation of 0.3 meV, which is four spacings of the lower half of the modes. The modes have Bose–Einstein statistics, and the structure is frozen at every temperature. Anharmonicity, the long free paths of sound waves, any electrons' heat and a film's interfaces are left out.", "known_error": "It usually reads low, and it failed its check on changes. For about 35 chalcogenide glasses and films at room temperature, it gave a median of about 0.75 of the measured value, and 0.6 to 1.15 for eight in ten. Most bulk selenides read about 0.7, as did Ge₂Sb₂Te₅, the best-measured film, while one laboratory's films and two Te-rich glasses mostly read high. It followed the changes among bulk Ge–Ga–Se glasses, but among like tellurides it did worse than assuming none. Other temperatures are unchecked, and many such glasses soften or crystallise below 600 K.", "at_300_k_w_per_m_k": 0.168, "along_x_y_and_z_at_300_k_w_per_m_k": [0.172, 0.178, 0.153], "by_temperature_w_per_m_k": {"100 K": 0.158, "150 K": 0.164, "200 K": 0.166, "250 K": 0.167, "300 K": 0.168, "400 K": 0.168, "500 K": 0.169, "600 K": 0.169}}, "notes_on_the_results": {"remarks": ["3 of the 6 melts showed Bragg peaks at first, and ended amorphous only when cooled again, faster."]}, "run_times": ["r²SCAN+rVV10 relaxation, perturbation theory and Allen–Feldman sums in our DFT code (96 atoms): 946 s on 16 vCPUs (AMD EPYC)."]}